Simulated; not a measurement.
{"formula": "CuP2", "space_group": "P2_1/c", "property": "a calculation that gave no result", "of": "the paramagnet's gap, local moments and mass enhancement, from its d electrons' repulsion", "method": {"name": "DFT+DMFT, starting from the crystal as relaxed in r²SCAN", "program": "Quantum ESPRESSO 7.5", "settings": {"double_counting": "fixed", "kelvin": 600, "anion_u": true}, "in_general": "Dynamical mean-field theory solves open d shells' density–density repulsion by quantum Monte Carlo, without magnetic order, spin–orbit coupling or correlations between atoms. It starts from DFT, with a fixed U lowering anions' p levels. U is from linear response (±0.5 eV), and J 70% of the atom's. Gaps are mostly within 1 eV of measurement (Fe₂O₃'s is nearly doubled), γ within about threefold. Some Mott insulators stay metallic. Its bands are r²SCAN's, or PBEsol's if that loop fails, lets a d count run away or loses a high spin. In our tests its gaps on r²SCAN's and PBEsol's bands differed by up to about 0.8 eV, either way. On r²SCAN's its γ was lower in 9 of 10 metals, typically by 15%, and so further below measurement in 8. On r²SCAN's bands over a third of the high-spin oxides of Mn, Fe and Co didn't settle, and so got no values. On PBEsol's, the fluoride MnF₂'s gap is 2 to 4 eV too narrow. Quantum ESPRESSO gives the bands and U. TRIQS gives the orbitals and lattice sums, and w2dynamics the Monte Carlo, which TRIQS repeats. Our own scripts run the loop, fit the self-energy, and derive gaps, masses and γ."}, "notes": ["Its times may leave out other runs that it had begun."], "structure": {"cell": {"a": 5.769, "b": 4.793, "c": 7.506, "beta": 112.53}, "sites": [["Cu", "4e", 0.1459, 0.0398, 0.42], ["P", "4e", 0.2448, 0.7202, 0.6996], ["P", "4e", 0.4072, 0.1164, 0.0807]], "relaxed_in": "r²SCAN", "starting_structure": "a measured one from the Crystallography Open Database"}, "notes_on_the_results": {"notes": ["In PBEsol without spin, the d shell of Cu has under 0.25 states in the nearest 1.5 eV of the filled bands or of the empty ones. That is this method's cut-off, so it finds no open shell to correlate."]}, "run_times": {"this_calculation": ["Quantum ESPRESSO, PBEsol ground state with its orbital projections (12 atoms): 39 s on 16 vCPUs (AMD EPYC)."]}}